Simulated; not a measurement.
{"formula": "Ta5Sb4", "space_group": "I4/m", "property": "electron–phonon coupling and superconductivity", "method": {"name": "Harmonic phonons and their coupling to the electrons by linear response in r²SCAN, without spin–orbit coupling, and then the isotropic Eliashberg equations, with an assumed μ* of 0.13, the conventional value (arXiv:cond-mat/9604124), which we take at the phonons' root mean square energy", "program": "dft", "known_error": "In our tests on 39 superconductors it gave 0.3 to 5.5 times the measured transition temperature, and typically 1.3 times, on 20 its λ was typically 1.5 times the value inferred from experiment, and a few metals that hardly superconduct, or don't, got transitions of up to 12 K."}, "notes": ["The mesh of phonons stands for a supercell 18 Å wide. The electrons' smearing of 0.4 eV, with which the phonons were calculated, can hide a weak charge-density wave. For the sums over the Fermi surface, the phonons and their coupling were interpolated onto a much denser mesh.", "Spin–orbit coupling is left out, which may matter with Ta.", "A transition temperature of zero means that none was found down to 0.1 K."], "caution": "Some of these results are doubtful; see the notes after them.", "values": {"electron_phonon_coupling_lambda": 0.36, "lambda_by_the_element_that_moves": {"Ta": 0.21, "Sb": 0.14}, "three_lowest_branches_share_of_lambda_percent": 23, "most_strongly_coupled_share_of_the_zone_that_gives_half_of_lambda_percent": 36, "superconducting_temperature_K": 0.0, "superconducting_temperature_at_other_mu_star_K": {"0.10": 0.26, "0.16": 0}, "superconducting_temperature_anisotropic_K": 0.0, "sommerfeld_coefficient_with_phonon_enhancement_mJ_per_K2_per_mol_of_formula_units": 12, "states_of_both_spins_at_fermi_level_per_eV_per_atom": 0.42, "plasma_energy_eV": 2.9, "root_mean_square_fermi_speed_1e6_m_per_s": 0.4, "coupling_weighted_logarithmic_mean_phonon_energy_meV": 12, "coupling_weighted_root_mean_square_phonon_energy_meV": 15, "lambda_times_mean_square_phonon_energy_meV2": 80, "phonon_energy_below_which_half_of_lambda_lies_meV": 12, "highest_phonon_energy_meV": 28}, "structure": {"cell": {"a": 10.303, "c": 3.574}, "sites": [["Ta", "2a", 0, 0, 0], ["Ta", "8h", 0.3127, 0.373, 0], ["Sb", "8h", 0.0534, 0.294, 0]], "relaxed_in": "r²SCAN", "starting_structure": "a measured one from the Crystallography Open Database"}, "ground_state": {"method": "r²SCAN", "program": "dft", "energy_above_hull_meV_per_atom": 0, "magnetic_order": "none"}, "notes_on_the_results": {"notes": ["The density of states is averaged over much less than 0.1 eV, and a mean over that range differs from it.", "With an eighth of the points on the mesh for the Fermi surface, λ comes out within 1%. The full mesh's density of states is within 3% of the converged one. The phonons' own mesh wasn't refined.", "The remaining notes are on the crystal's structure and ground state.", "Learned potentials relaxed some other structures of this formula and put them higher, and DFT didn't calculate them, so one may still be lower."]}, "run_times": {"this_property": ["r²SCAN single point, 2 runs (9 atoms): 5 s (81 k-points) and 23 s (648 k-points) on 4 vCPUs (Intel Xeon 6975P-C).", "r²SCAN relaxation (9 atoms, 192 k-points, 5 steps): 10 s on 4 vCPUs (Intel Xeon 6975P-C).", "r²SCAN DFPT electron–phonon coupling with its ground state, Boltzmann resistivity and Eliashberg equations (9 atoms, 192 k-points, 24-point q-mesh, 3,000-point fine k- and q-mesh): 13 min on 60 vCPUs (Intel Xeon).", "Together these used 13 vCPU-hours."]}}